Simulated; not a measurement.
{"formula": "ScNbO4", "space_group": "P2/c", "property": "infrared spectrum", "method": {"name": "r²SCAN, from the harmonic vibrations at Γ and the Born charges", "program": "dft", "known_error": "In our tests of r²SCAN on 200 measured infrared and Raman lines of 41 crystals, half of the frequencies were within 1.6% and nine in ten within 7%, soft ones worst, but no intensity was compared with a measurement."}, "notes": ["By symmetry, the optical modes are 8Ag + 10Bg, seen in Raman spectra alone; and 7Au + 8Bu, seen in infrared spectra alone.", "The lines are at their harmonic, transverse frequencies. Stability away from Γ wasn't calculated. Only some are described one by one, mostly the strongest. Intensities are areas, averaged over directions and for a mole of the formula as it's written. A relative one has the largest as 100, and is null where symmetry forbids the line. Brackets give the direction of the field that is absorbed. Only the main shares of the kinetic energy are given. A line with no motion named may still stretch bonds.", "The remaining notes are on the crystal's structure and ground state.", "In a wide-gap oxide of Ti, V, Nb, Ta, Mo or W, the gap in r²SCAN is typically 0 to 15% below the measured edge of absorption, by our tests."], "values": {"infrared_active_lines": 15, "strongest_line_cm-1": 600, "its_intensity_km_per_mol": 1386, "total_intensity_km_per_mol": 9169, "highest_polar_longitudinal_frequency_cm-1": 850, "lines": [{"frequency_cm-1": 140, "symmetry": "Bg", "relative_intensity": null, "raman_active": true, "kinetic_energy": "Nb 70%, Sc 19%"}, {"frequency_cm-1": 229, "symmetry": "Bu (⊥ b)", "relative_intensity": 35, "raman_active": false, "kinetic_energy": "O 82%"}, {"frequency_cm-1": 281, "symmetry": "Bu (⊥ b)", "relative_intensity": 78, "raman_active": false, "kinetic_energy": "O 47%, Sc 46%"}, {"frequency_cm-1": 303, "symmetry": "Au (∥ b)", "relative_intensity": 60, "raman_active": false, "kinetic_energy": "O 80%, Nb 15%"}, {"frequency_cm-1": 360, "symmetry": "Bu (⊥ b)", "relative_intensity": 77, "raman_active": false, "kinetic_energy": "Sc 49%, O 43%"}, {"frequency_cm-1": 409, "symmetry": "Au (∥ b)", "relative_intensity": 60, "raman_active": false, "kinetic_energy": "O 94%"}, {"frequency_cm-1": 443, "symmetry": "Bu (⊥ b)", "relative_intensity": 68, "raman_active": false, "kinetic_energy": "O 92%", "motion": "stretches Nb–O"}, {"frequency_cm-1": 488, "symmetry": "Bu (⊥ b)", "relative_intensity": 68, "raman_active": false, "kinetic_energy": "O 83%, Nb 16%", "motion": "stretches Nb–O"}, {"frequency_cm-1": 600, "symmetry": "Bu (⊥ b)", "relative_intensity": 100, "raman_active": false, "kinetic_energy": "O 77%, Nb 19%", "motion": "stretches Nb–O"}, {"frequency_cm-1": 821, "symmetry": "Ag", "relative_intensity": null, "raman_active": true, "kinetic_energy": "O 96%", "motion": "stretches Nb–O"}], "all_absorbing_lines_cm-1": [164, 229, 241, 243, 281, 303, 330, 360, 409, 443, 488, 532, 595, 600, 761], "their_relative_intensities": [26, 35, 15, 28, 78, 60, 2, 77, 60, 68, 68, 21, 13, 100, 11]}, "structure": {"cell": {"a": 4.822, "b": 5.688, "c": 5.092, "beta": 91.07}, "sites": [["Sc", "2e", 0, 0.1824, 0.25], ["Nb", "2f", 0.5, 0.6839, 0.25], ["O", "4g", 0.2361, 0.1144, 0.5927], ["O", "4g", 0.2815, 0.3938, 0.0622]], "relaxed_in": "r²SCAN", "starting_structure": "a calculated one from the Materials Project"}, "ground_state": {"method": "r²SCAN", "program": "dft", "energy_above_hull_meV_per_atom": 0, "magnetic_order": "none"}, "notes_on_the_results": {"notes": ["The Born charges, as means over directions and each element's atoms, are 4.55 for Sc, 6.23 for Nb and −2.69 for O."]}, "run_times": {"this_property": ["r²SCAN DFPT Γ-point phonons, permittivity and Born charges with their ground state (12 atoms, 72 k-points, 288-point k-mesh for the field's response in a reduced basis): 3.7 min on 16 vCPUs (Intel Xeon)."]}}